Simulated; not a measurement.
{"material": "amorphous Si₂N₂O", "defect": "Br in place of N", "method": "These results are calculated by density functional theory, in the hybrid HSE06 unless a key names another functional. The film is modelled by 6 periodic cells, with no surface, which were chosen from 32 for a low energy, a wide gap and few dangling bonds. First the learned potential PET-MAD-S 1.6 quenched 1 from the melt at about 60 K/ps, with springs to keep hot anions from pairing; learned NEP potentials quenched 5 from the melt at about 4 K/ps and a chosen density, with springs against gas molecules, and the learned PET-MAD-S 1.6 annealed those. r²SCAN then aged each by keeping whichever of over 100 local disturbances lowered it, and r²SCAN+rVV10 relaxed it to zero stress. Plain r²SCAN then relaxed its atoms once more. Each site is a random N atom of a cell. The film only relaxes about the defect, and isn't melted or annealed with it, so an impurity that was there during growth may be bonded otherwise. Our plane-wave PAW DFT code relaxed each charge at fixed volume and spin, first in r²SCAN (500 eV) from distorted starts and from the neighbouring charges' structures, and then in HSE06 (450 eV) from the best of those, at the k-point (¼, ¼, ¼), with Γ too for the band edges. Spin–orbit coupling and zero-point motion are left out. Charged cells have Kumagai and Oba's correction, and vertical levels that of Gake et al., both in our own code, with the film's dielectric constants from perturbation theory in r²SCAN, at Γ in one to three of its cells.", "known_error": "In our tests, mostly on vacancies, H and main-group guests in oxides and nitrides, a site's thermodynamic level in HSE06 moved by 0.05 eV in VASP at the same structures (root mean square), by 0.2 in a cell four times as large, and by 0.2 with 60% more starts, which moved a mean of six sites by 0.1. Most hardly moved, and a few by 1 eV or more. Those starts moved HSE06's vertical levels by 0.4 eV, and formation energies in both HSE06 and r²SCAN by 0.2, apart from two sites in Si₃N₄. Where we compared them, HSE06's gaps of such cells lay from about 1.5 eV under measured ones (SiO₂ and AlN) to about 1 over (Nb₂O₅), so whether a level near an edge is in a real film's gap isn't settled.", "check_against_measurements": "We found no measured level of an identified defect in an amorphous nitride. In HSE06, eleven vertical levels in amorphous oxides were 0.9 eV from measured absorption, photoemission and detrapping energies (root mean square), which misses our bar of 0.6, though an absorption also has the attraction that these leave out. The error in a change was 1.2 eV, against 2.1 for predicting none. HSE06's thermodynamic levels in two silicate glasses failed against redox potentials in melts: under 80% of pairs were in order, and changes were worse than predicting none. A melt compensates each charge and these cells don't, and the errors follow the defect's charge, by about 1 eV for each unit.", "warnings": ["Some of these results are doubtful; see the notes after them."], "definitions": "A level is the Fermi level at which two relaxed charges are equal in energy, whatever barrier lies between them. A vertical level keeps the atoms of its first charge, and has no attraction between electron and hole. Each method's edges are its own highest filled and lowest empty levels of the same cell with nothing added. They can be tail states, and they and the film's own traps can lie on the miscoordinated atoms that a fast quench leaves. U is the level at which a charge gains an electron less that at which it loses one. It is given only at sites where every carrier is on or beside the defect, so its mean needn't be the difference of the mean levels. A carrier counts as spread if under about half of it lies in a sphere of 15 atoms' volume. So small a cell can't hold a shallow, hydrogen-like state. A state with no unpaired electron is spin-restricted. Each method has its own state of each charge, which is the lowest that it found, except that one with a spread carrier has to be 0.7 eV lower to count, and one with a carrier trapped elsewhere 0.5 eV. Charges that weren't tried can be lower, as the film itself can trap further carriers. A bond is any contact within 0.45 Å of the covalent radii's sum that no third atom bridges at over 80°. Formation energies have the Fermi level at the method's own valence edge, and exchange atoms with solid Br₂ and N₂ molecules. They leave out what the glass itself gained, where undoing the defect shows a gain. An atom's spin or share is that in its Voronoi cell.", "charges_tried": ["+2", "+1", "0", "−1"], "site": "5 of 6", "place_angstrom": [-0.02, 8.02, 7.86], "bonds_of_the_N_that_was_there_in_r2scan": "Si at 1.68, Si at 1.71, Si at 1.84 Å", "the_host_cells_atoms_by_number_of_bonds_in_r2scan": {"N": {"2": 1, "3": 41, "4": 2}, "O": {"2": 22}, "Si": {"4": 43, "5": 1}}, "structure_before_relaxing_made_from_the_r2scan_host": {"lattice_angstrom": [[11.337, 0.254, -0.166], [0.25, 10.984, -0.148], [-0.163, -0.148, 10.613]], "positions_angstrom": {"N1": [8.77, 9.13, 2.86], "N2": [8.17, 6.69, 4.06], "N3": [2.21, 6.44, 2.21], "N4": [10.74, 3.15, 1.56], "N5": [10.92, 9.67, 0.27], "N6": [0.51, 2.91, 10.1], "N7": [9.17, 7.46, 9.51], "N8": [11.46, 5.09, 3.51], "N9": [9.17, 4.62, 10.14], "N10": [5.64, 9.97, 2.73], "N11": [2.77, 4.83, 10.33], "N12": [8.68, 7.69, 6.68], "N13": [3.48, 1.18, 2.65], "N14": [6.34, 8.63, 5.38], "N15": [10.79, 10.63, 2.88], "N16": [7.32, 0.22, 6.13], "N17": [9.13, 4.55, 5.44], "N18": [8.39, 0.29, 0.86], "N19": [7.36, 4.24, 8.06], "N20": [2.13, 9.41, 2.17], "N21": [6.39, 2.25, 1.66], "N22": [6.63, 4.73, 0.22], "N23": [3.69, 10.61, 0.24], "N24": [2.83, 3.4, 8.26], "N25": [6.66, 5.74, 5.85], "N26": [4.66, 9.15, 8.93], "N27": [7.24, 9.33, 8.19], "N28": [7.6, 2.59, 5.81], "N29": [10.2, 1.32, 5.37], "N30": [10.31, 1.21, 9.96], "N31": [4.44, 4.2, 2.03], "N32": [9.78, 2.94, 7.61], "N33": [3.45, 2.3, 0.21], "N34": [5.73, 0.41, 10.11], "N35": [-0.3, 5.66, 1.09], "N36": [4.19, 8.08, 0.94], "N37": [4.15, 10.43, 4.59], "N38": [1.0, 0.55, 1.45], "N39": [5.65, 1.64, 4.31], "N40": [7.08, 4.03, 3.27], "N41": [8.21, 1.09, 3.54], "N42": [3.41, 0.74, 8.56], "N43": [2.04, 3.66, 2.07], "O44": [8.64, 6.83, 1.38], "O45": [0.62, 1.98, 3.82], "O46": [2.84, 9.79, 6.75], "O47": [6.75, 6.8, 8.35], "O48": [4.02, 7.91, 3.65], "O49": [6.67, 9.06, 0.22], "O50": [5.06, 2.29, 6.97], "O51": [0.52, 1.46, 7.72], "O52": [2.27, 8.54, 9.3], "O53": [2.73, 1.44, 6.12], "O54": [5.36, 10.58, 6.89], "O55": [0.43, 7.13, 10.02], "O56": [11.25, 7.84, 2.88], "O57": [0.29, 3.57, 5.98], "O58": [11.05, 6.5, 5.73], "O59": [10.46, 8.98, 5.14], "O60": [1.41, 10.69, 4.75], "O61": [4.72, 5.31, 7.98], "O62": [9.66, 9.9, 8.8], "O63": [2.25, 6.2, 8.05], "O64": [7.69, 2.3, 9.94], "O65": [6.42, 7.59, 2.35], "Si66": [3.5, 2.73, 1.89], "Si67": [10.39, 7.86, 6.36], "Si68": [8.01, 7.57, 2.63], "Si69": [0.58, 3.35, 2.93], "Si70": [7.11, 1.43, 0.35], "Si71": [10.76, 5.04, 5.11], "Si72": [2.3, 3.22, 9.9], "Si73": [8.93, 10.81, 2.35], "Si74": [6.29, 5.47, 7.53], "Si75": [9.74, 10.73, 10.17], "Si76": [7.59, 3.95, 9.79], "Si77": [2.58, -0.01, 1.77], "Si78": [4.69, 0.44, 3.59], "Si79": [3.08, 7.94, 2.29], "Si80": [6.16, 4.05, 1.64], "Si81": [10.33, 8.99, 3.55], "Si82": [6.17, 1.63, 5.98], "Si83": [8.44, 3.68, 6.85], "Si84": [0.15, 1.75, 0.7], "Si85": [1.32, 7.36, 8.69], "Si86": [10.75, 4.36, 0.34], "Si87": [8.49, 1.17, 5.27], "Si88": [0.49, 6.15, 2.53], "Si89": [9.52, 6.41, 0.11], "Si90": [6.78, 9.85, 6.6], "Si91": [10.94, 2.48, 6.42], "Si92": [6.19, 9.74, 9.46], "Si93": [2.82, 10.85, 5.51], "Si94": [10.83, 2.22, 8.73], "Si95": [7.42, 7.27, 5.51], "Si96": [6.92, 2.29, 3.3], "Si97": [4.01, 0.77, 10.15], "Si98": [7.69, 5.04, 4.53], "Si99": [-0.05, 0.58, 4.32], "Si100": [3.54, 8.89, 10.19], "Si101": [3.5, 2.04, 7.45], "Si102": [8.02, 7.8, 8.29], "Si103": [5.09, 9.05, 4.19], "Si104": [0.59, 9.96, 1.65], "Si105": [10.56, 8.5, 9.36], "Si106": [3.0, 5.06, 1.48], "Si107": [4.04, 10.19, 7.76], "Si108": [3.27, 5.05, 8.63], "Si109": [5.71, 8.76, 1.49], "Br110": [-0.02, 8.02, 7.86]}}, "gap_in_hse06_ev": 4.71, "gap_in_r2scan_ev": 3.81, "levels": [{"charges": "+2/+1", "above_valence_edge_in_hse06_ev": 1.48, "below_conduction_edge_in_hse06_ev": 3.23, "above_valence_edge_in_r2scan_ev": 0.8, "notes_on_hse06": ["Here a carrier lies mainly on the film's atoms beyond the defect's first neighbours at charge +1, in a trap that the film has anyway or that the defect made."]}, {"charges": "+1/0", "above_valence_edge_in_hse06_ev": 0.27, "below_conduction_edge_in_hse06_ev": 4.44, "above_valence_edge_in_r2scan_ev": -0.3, "notes_on_hse06": ["Here a carrier lies mainly on the film's atoms beyond the defect's first neighbours at charge +1, in a trap that the film has anyway or that the defect made."]}, {"charges": "0/−1", "above_valence_edge_in_hse06_ev": 4.39, "below_conduction_edge_in_hse06_ev": 0.32, "above_valence_edge_in_r2scan_ev": 3.35}, {"charges": "+2/0", "above_valence_edge_in_hse06_ev": 0.87, "below_conduction_edge_in_hse06_ev": 3.84, "above_valence_edge_in_r2scan_ev": 0.25}], "vertical_levels": [{"from_charge": "−1", "to_charge": "0", "above_valence_edge_in_hse06_ev": 2.11, "below_conduction_edge_in_hse06_ev": 2.6}], "states_in_hse06": [{"charge": "+2", "unpaired_electrons": 0, "lowest_of_the_charges_tried_at_fermi_levels": "below 0.87 eV", "formation_energy_in_r2scan_ev": 0.32, "correction_included_in_hse06_ev": 1.24, "bonds_of_the_added_Br": "Si at 2.18 Å", "other_minima": [{"uncorrected_energy_over_this_in_hse06_ev": 0.11, "unpaired_electrons": 0}], "unpaired_electrons_tried_in_either_method": [0], "starts": {"HSE06": 2, "r²SCAN": 9}, "largest_force_ev_per_angstrom": 0.01, "relaxed_positions_of_atoms_that_moved_over_0.15_angstrom": {"N5": [11.0, 9.68, 0.14], "N35": [-0.18, 5.8, 0.93], "O46": [2.75, 10.05, 6.84], "O52": [2.1, 8.38, 9.3], "O55": [-0.04, 7.91, 7.97], "O58": [11.01, 6.42, 5.88], "O62": [9.67, 10.05, 8.7], "O63": [2.02, 5.98, 8.31], "Si85": [1.69, 7.5, 7.99], "Si105": [10.42, 8.72, 9.28], "Br110": [2.42, 7.48, 5.93]}}, {"charge": "+1", "unpaired_electrons": 1, "carriers": "some trapped elsewhere in the film", "formation_energy_in_r2scan_ev": 1.12, "correction_included_in_hse06_ev": 0.49, "bonds_of_the_added_Br": "Si at 2.20 Å", "shortest_new_or_shortened_unbridged_contacts_between_the_films_cations": ["Si85–Si105 at 2.32 Å"], "atoms_with_most_spin": [{"atom": "N22", "spin": 0.84, "from_the_added_atom_angstrom": 6.5, "bonds": "Si at 1.74, Si at 1.75 Å"}], "other_minima": [{"uncorrected_energy_over_this_in_hse06_ev": 1.27, "unpaired_electrons": 1, "carriers": "on or beside the defect"}], "unpaired_electrons_tried_in_either_method": [1], "starts": {"HSE06": 2, "r²SCAN": 19}, "largest_force_ev_per_angstrom": 0.018, "relaxed_positions_of_atoms_that_moved_over_0.15_angstrom": {"N5": [10.89, 9.66, 0.47], "N10": [6.16, 10.29, 2.39], "N15": [10.96, 10.6, 2.98], "N18": [8.21, 0.21, 0.85], "N22": [6.77, 4.8, 0.33], "N35": [-0.17, 5.75, 0.93], "N37": [4.22, 10.31, 4.51], "N41": [8.09, 0.99, 3.52], "O44": [8.74, 6.65, 1.53], "O46": [2.86, 10.02, 6.74], "O48": [4.32, 8.02, 3.32], "O52": [2.15, 8.51, 9.41], "O53": [2.91, 1.56, 6.04], "O55": [0.23, 8.05, 7.39], "O59": [10.31, 8.98, 5.04], "O60": [1.5, 10.85, 4.78], "O61": [4.69, 5.42, 8.16], "O62": [9.78, 9.83, 8.92], "O63": [1.99, 6.2, 8.27], "O65": [6.48, 7.56, 2.2], "Si67": [10.38, 7.85, 6.2], "Si73": [7.95, 10.61, 2.33], "Si75": [9.68, 10.71, 10.32], "Si78": [4.84, 0.32, 3.53], "Si81": [10.28, 9.1, 3.44], "Si85": [1.09, 7.52, 8.68], "Si93": [2.93, 10.99, 5.43], "Si103": [4.71, 8.66, 4.77], "Si104": [0.61, 10.01, 1.79], "Si105": [10.56, 8.53, 9.66], "Si107": [4.06, 10.34, 7.73], "Br110": [3.43, 7.29, 5.92]}}, {"charge": "0", "unpaired_electrons": 0, "carriers": "on or beside the defect", "lowest_of_the_charges_tried_at_fermi_levels": "above 0.87 eV and below 4.39 eV", "formation_energy_in_r2scan_ev": 0.82, "bonds_of_the_added_Br": "Si at 2.20 Å", "shortest_new_or_shortened_unbridged_contacts_between_the_films_cations": ["Si85–Si105 at 2.33 Å"], "unpaired_electrons_tried_in_either_method": [0, 2], "starts": {"HSE06": 2, "r²SCAN": 26}, "largest_force_ev_per_angstrom": 0.026, "relaxed_positions_of_atoms_that_moved_over_0.15_angstrom": {"N5": [10.89, 9.65, 0.47], "N10": [6.16, 10.28, 2.39], "N15": [10.97, 10.6, 2.98], "N18": [8.21, 0.21, 0.84], "N35": [-0.16, 5.75, 0.92], "N37": [4.22, 10.3, 4.51], "N41": [8.08, 1.01, 3.5], "O44": [8.78, 6.68, 1.54], "O46": [2.85, 10.02, 6.74], "O48": [4.32, 8.01, 3.33], "O52": [2.14, 8.51, 9.42], "O53": [2.91, 1.56, 6.04], "O55": [0.23, 8.03, 7.4], "O59": [10.33, 8.96, 5.04], "O60": [1.51, 10.86, 4.78], "O61": [4.68, 5.43, 8.13], "O62": [9.79, 9.82, 8.92], "O63": [2.0, 6.2, 8.29], "O65": [6.49, 7.57, 2.2], "Si67": [10.38, 7.83, 6.2], "Si73": [7.95, 10.62, 2.33], "Si75": [9.68, 10.71, 10.31], "Si78": [4.84, 0.32, 3.53], "Si81": [10.28, 9.1, 3.44], "Si85": [1.09, 7.51, 8.69], "Si93": [2.94, 10.99, 5.43], "Si103": [4.71, 8.66, 4.77], "Si105": [10.55, 8.52, 9.67], "Si107": [4.06, 10.34, 7.73], "Br110": [3.41, 7.3, 5.92]}}, {"charge": "−1", "unpaired_electrons": 1, "carriers": "on or beside the defect", "lowest_of_the_charges_tried_at_fermi_levels": "above 4.39 eV", "formation_energy_in_r2scan_ev": 4.18, "correction_included_in_hse06_ev": 0.1, "bonds_of_the_added_Br": "Si at 2.67 Å", "shortest_new_or_shortened_unbridged_contacts_between_the_films_cations": ["Si85–Si105 at 2.32 Å"], "atoms_with_most_spin": [{"atom": "Si103", "spin": 0.5, "from_the_added_atom_angstrom": 2.7, "bonds": "O at 1.67, N at 1.84, N at 1.88, Br at 2.67 Å"}, {"atom": "Br110", "spin": 0.21}], "other_minima": [{"uncorrected_energy_over_this_in_hse06_ev": -0.34, "unpaired_electrons": 1, "carriers": "some trapped elsewhere in the film"}, {"uncorrected_energy_over_this_in_hse06_ev": 0.53, "unpaired_electrons": 1}], "unpaired_electrons_tried_in_either_method": [1], "starts": {"HSE06": 3, "r²SCAN": 20}, "largest_force_ev_per_angstrom": 0.013, "relaxed_positions_of_atoms_that_moved_over_0.15_angstrom": {"N5": [10.89, 9.66, 0.47], "N10": [6.16, 10.3, 2.38], "N15": [10.96, 10.6, 2.97], "N18": [8.21, 0.21, 0.84], "N35": [-0.17, 5.75, 0.93], "N37": [4.21, 10.32, 4.5], "N41": [8.08, 1.01, 3.5], "O44": [8.77, 6.68, 1.54], "O46": [2.84, 9.97, 6.73], "O48": [4.28, 8.07, 3.37], "O52": [2.13, 8.54, 9.43], "O53": [2.88, 1.54, 6.05], "O55": [0.24, 8.05, 7.39], "O59": [10.33, 8.96, 5.03], "O60": [1.48, 10.85, 4.8], "O61": [4.71, 5.43, 8.19], "O62": [9.79, 9.83, 8.92], "O63": [1.99, 6.22, 8.32], "Si67": [10.39, 7.83, 6.2], "Si73": [7.94, 10.62, 2.33], "Si75": [9.68, 10.71, 10.32], "Si78": [4.82, 0.31, 3.55], "Si81": [10.28, 9.1, 3.43], "Si85": [1.1, 7.53, 8.69], "Si93": [2.93, 10.97, 5.42], "Si103": [4.57, 8.57, 4.94], "Si104": [0.61, 10.01, 1.79], "Si105": [10.55, 8.52, 9.67], "Br110": [3.28, 6.28, 5.46]}}], "notes_on_the_results": {"warnings": ["In Si₃N₄, in both HSE06 and r²SCAN, a longer search lowered a few sites of defects in place of N by 2 eV or more, as the network rebonded about them, so these formation energies are the least settled."]}}